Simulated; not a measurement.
{"formula": "PbCuAsS3", "space_group": "Pmn2_1", "property": "the gap in a hybrid whose exact exchange follows the crystal's screening at every distance", "method": {"name": "a range-separated dielectric-dependent hybrid, starting from the crystal as relaxed in r²SCAN", "program": "dft", "run_in": "DD-RSH-CAM with spin–orbit coupling", "in_general": "DD-RSH-CAM (Chen et al., 2018, Phys. Rev. Materials 2, 073803) has full exact exchange at short range, and at long range a share 1/ε∞, by r²SCAN. Elements beyond Ni bring spin–orbit coupling, except beside some lanthanides. Zero-point motion is omitted. On 37 semiconductors without O or Cu, at measured cells, its mean error was 0.16 eV, and plain HSE06's 0.22. Many oxides' gaps are 0.5 to 1 eV too wide. The DFT code gives the permittivity, the screening and the levels. Our own scripts fit the range, and find the band edges, taking levels between the k-mesh's points from a like hybrid of shorter range.", "caveats": ["In our tests DD-RSH-CAM gives Cu₂O its measured gap, but makes those of CuCl, CuBr and CuI 0.5 to 0.8 eV too wide."]}, "notes": ["The DFT code calculated the crystal as relaxed in r²SCAN, with no atom moved, and made its orbitals self-consistent in the dielectric-dependent hybrid DD-RSH-CAM. Here its share of exact exchange falls from 100% at short range to 11.9% at long range, and the rest is PBE's. The share is half way down when two electrons are 0.39 Å apart.", "In our tests DD-RSH-CAM gives Cu₂O its measured gap, but makes those of CuCl, CuBr and CuI 0.5 to 0.8 eV too wide."], "values": {"band_gap_by_DD-RSH-CAM_in_eV": 1.48, "excess_of_the_least_direct_gap_over_the_band_gap_by_DD-RSH-CAM_in_eV": 0.02, "electronic_permittivity_by_r²SCAN": 8.4, "inverse_range_of_the_screening_in_Å⁻¹": 1.22}, "structure": {"cell": {"a": 7.615, "b": 8.148, "c": 8.954}, "sites": [["Pb", "2a", 0, 0.0485, 0], ["Pb", "2a", 0, 0.419, 0.308], ["Cu", "4b", 0.239, 0.226, 0.7304], ["As", "2a", 0, -0.0002, 0.4667], ["As", "2a", 0, 0.5671, 0.8814], ["S", "2a", 0, 0.2472, 0.5828], ["S", "2a", 0, 0.7177, 0.1], ["S", "4b", 0.2249, 0.0467, 0.3039], ["S", "4b", 0.2279, 0.3953, 0.9373]], "relaxed_in": "r²SCAN", "starting_structure": "a measured one from the Crystallography Open Database"}, "notes_on_the_results": {"notes": ["The share at long range is the inverse of the electronic permittivity, which by perturbation theory in r²SCAN is 8.40, the mean of the principal values 8.07, 8.54 and 8.59.", "The inverse range, μ = 1.22 Å⁻¹, is fitted to the screening, as calculated at 1262 wavevectors in the random-phase approximation on r²SCAN's bands.", "Band gap in DD-RSH-CAM, with spin–orbit coupling: 1.48 eV, indirect, from a point near k = (0, 0.1, 0) to a point near k = (0, 0.18, 0). At their nearest, the two edges' k-points lie 0.06 Å⁻¹ apart. The least direct gap is 1.50 eV, at a point near k = (0, 0.18, 0). Without the coupling the band gap is 1.94 eV. The change that the coupling makes was found on a coarser k-mesh. Here k is in the reciprocal axes of the conventional cell."]}, "run_times": {"this_calculation": ["r²SCAN DFPT permittivity and Born charges with their ground state (24 atoms, 54 k-points, 360-point k-mesh for the field's response in a reduced basis): 10 min on 32 vCPUs (AMD EPYC).", "RPA@r²SCAN dielectric matrix at one q-point with its ground state (24 atoms, 1 k-point, 2,318 empty bands, 100 eV screening cutoff): 49 s on 16 vCPUs (AMD EPYC).", "DD-RSH-CAM single point (24 atoms, 36 k-points): 5.0 min on 32 vCPUs (Intel Xeon).", "DD-RSH-CAM single point (24 atoms, 8 k-points): 2.6 min on 16 vCPUs (AMD EPYC).", "DD-RSH-CAM's screened stand-in single point with band energies (24 atoms, 36 k-points, bands at 11 k-points): 15 min on 32 vCPUs (AMD EPYC).", "DD-RSH-CAM's screened stand-in single point with band energies (24 atoms, 8 k-points, bands at 9 k-points): 3.9 min on 16 vCPUs (AMD EPYC).", "r²SCAN+SOC single point with band energies (24 atoms, 3×3×3 k-mesh, with a search for the band edges over many further k-points): 18 min on 16 vCPUs (AMD EPYC).", "DD-RSH-CAM+SOC single point (24 atoms, 8 k-points): 11 min on 32 vCPUs (AMD EPYC).", "DD-RSH-CAM's screened stand-in+SOC single point with band energies (24 atoms, 8 k-points, bands at 2 k-points): 35 min on 32 vCPUs (Intel Xeon).", "Together these used 48 vCPU-hours."]}}